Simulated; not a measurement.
{"material": "amorphous Si₈₉La₁₁ oxynitride with 6% N", "family": "silicate glasses and oxynitrides", "design": {"base": "Si", "second": "La", "second_percent": 11, "third": null, "third_percent": 0, "fourth": null, "fourth_percent": 0, "nitrogen": 6}, "nominal_atomic_percent": {"La": 3.81, "N": 3.92, "O": 61.46, "Si": 30.81}, "method": "One cell of this glass, which learned potentials quenched from the melt and DFT then relaxed. One cell's values scatter about the glass's. Springs kept the hot anions from pairing. So fast a quench leaves more disorder than a real glass has, and the composition may really crystallise or unmix. VASP then calculated the cells in r²SCAN+rVV10 at one k-point, without spin. A cell counts as relaxed if no force is over 0.15 eV/Å. A learned potential proposes how the ions follow a strain or a field, and directions in which it slides are pinned. That can leave one cell's modulus a fifth too high. The moduli are Voigt's averages, an upper bound. Neighbours are counted within 1.32 times the cation's usual distance to its three nearest anions, and their means are over the cations. The mean bond length averages each kind of bond's median. The formation energy is from the elements' crystals and molecules, whose runs had their own cutoff and k-meshes, with no correction. The electrons' responses are plain r²SCAN's. The spectrum is of independent electrons on a finer mesh, with the empty bands raised by HSE06's shift. Tauc's line is fitted where α is 30,000 to 200,000 per cm, and no gap is given where it ends well below the cells' lowest transitions. The index is at 633 nm, from ε∞ in a finite field, with that spectrum's dispersion.", "check_against_measurements": {"summary": "Against measurements on dense films and bulk glasses of oxides and oxynitrides, this method's mean error, and its root-mean-square error in a change, were: density 1% low and 5% (45 cases); Young's modulus 18% low and 21% (29 cases); index 1% high and 3% (34 cases); dielectric constant κ 3% low and 37% (76 cases); Tauc gap 13% low and 23% (31 cases, and 1 with no value). Over amorphous materials of all sorts, they were 1% high and 2% for 50 bond lengths, and 1% high and 13% for 53 coordination numbers. No formation energy or thermal conductivity was compared.", "properties": {"density": {"bar": "met", "least_change_taken_as_resolved": "12%"}, "Young's modulus": {"bar": "missed, with an error in a change of 21% (23% among films), against a bar of 11% and 64% for predicting no change", "least_change_taken_as_resolved": "26%"}, "refractive index": {"bar": "missed, with an error in a change of 4.1% among films, against a bar of 3.5% and 19% for predicting no change", "least_change_taken_as_resolved": "7%"}, "dielectric constant κ": {"bar": "missed, with an error in a change of 37% (45% among films), against a bar of 15% and 90% for predicting no change", "least_change_taken_as_resolved": "45%"}, "Tauc gap": {"bar": "missed, with an error in a change of 23%, against a bar of 9% and 39% for predicting no change", "least_change_taken_as_resolved": "26%"}, "mean bond length": {"bar": "missed, with an error in a change of 2.7% among films, against a bar of 2% and 22% for predicting no change", "least_change_taken_as_resolved": "4%"}, "mean coordination number": {"bar": "missed, with an error in a change of 13% (15% among films), against a bar of 10% and 69% for predicting no change", "least_change_taken_as_resolved": "17%"}}}, "atoms_in_the_cell": {"La": 4, "N": 4, "O": 62, "Si": 31}, "density_g_per_cm3": 2.822, "youngs_modulus_gpa": 80.637, "mean_coordination": 4.343, "mean_bond_length_angstrom": 1.802, "formation_energy_ev_per_atom": -2.918, "bulk_modulus_gpa": 50.376, "shear_modulus_gpa": 32.694, "failures": [], "structure_from_the_learned_potential": {"cubic_cell_side_angstrom": 11.339, "positions_angstrom": {"La": [[0.998, 5.354, 7.936], [7.183, 3.088, 2.847], [2.738, 8.041, 6.596], [7.973, 0.948, 10.536]], "N": [[3.691, 5.81, 3.948], [9.611, 1.455, 8.48], [7.511, 0.496, 1.804], [1.883, 4.123, 3.826]], "O": [[4.477, 8.296, 4.532], [6.035, 1.508, 9.607], [5.619, 10.348, 5.394], [2.761, 1.772, 2.799], [7.618, 0.493, 4.446], [8.438, 5.172, 6.277], [5.564, 9.301, 10.489], [2.762, 5.229, 6.461], [10.54, 3.609, 6.771], [7.288, 3.074, 0.413], [3.283, 10.51, 3.852], [1.428, 7.72, 8.725], [8.322, 2.445, 6.368], [5.755, 7.142, 2.594], [4.732, 0.853, 1.144], [2.008, 4.993, 9.919], [8.927, 4.92, 10.936], [1.176, 1.741, 10.89], [4.955, 3.129, 7.787], [10.582, 3.961, 9.276], [5.381, 1.207, 3.37], [10.144, 0.558, 5.951], [4.924, 3.427, 2.25], [5.579, 10.021, 2.721], [7.263, 7.646, 9.318], [7.221, 7.901, 0.527], [1.725, 8.567, 4.363], [1.044, 6.51, 3.116], [7.692, 11.337, 6.958], [0.46, 2.414, 2.005], [10.347, 8.933, 1.552], [3.025, 8.47, 10.748], [3.363, 2.241, 9.607], [0.109, 4.616, 0.382], [6.286, 5.887, 7.586], [8.617, 9.729, 3.329], [10.464, 8.019, 4.056], [0.695, 6.861, 5.891], [4.72, 7.102, 9.241], [0.61, 9.44, 10.818], [2.469, 10.249, 6.601], [10.916, 0.094, 0.815], [8.106, 10.01, 10.42], [0.596, 1.949, 4.527], [0.56, 10.777, 4.306], [0.978, 2.42, 8.317], [7.146, 5.372, 1.425], [6.436, 5.232, 10.163], [4.274, 0.583, 7.852], [3.865, 3.165, 5.315], [5.772, 1.51, 5.938], [9.865, 0.736, 3.307], [10.05, 2.462, 0.077], [8.488, 7.231, 2.648], [9.072, 3.684, 4.212], [0.95, 6.975, 11.259], [2.481, 5.301, 1.299], [2.012, 0.066, 8.99], [3.841, 9.415, 8.479], [1.419, 9.908, 2.011], [6.215, 4.046, 5.608], [6.262, 6.476, 5.043]], "Si": [[9.14, 3.74, 5.801], [0.031, 1.643, 0.669], [5.052, 6.844, 4.006], [0.557, 7.392, 4.389], [7.134, 8.786, 10.506], [3.113, 10.817, 7.938], [1.767, 10.009, 3.596], [10.925, 0.689, 4.553], [1.478, 8.161, 10.295], [4.294, 1.978, 2.341], [6.652, 0.218, 5.709], [6.847, 5.442, 6.153], [2.299, 5.494, 2.889], [9.498, 8.473, 2.855], [8.431, 11.318, 3.134], [10.684, 2.692, 8.194], [10.24, 4.015, 10.873], [1.435, 2.585, 3.295], [4.307, 8.587, 9.804], [4.73, 1.854, 8.8], [1.474, 5.442, 0.01], [1.886, 1.622, 9.453], [4.747, 9.861, 4.112], [0.162, 9.907, 0.957], [5.878, 0.18, 2.127], [3.067, 4.546, 5.03], [8.956, 1.058, 6.981], [6.209, 6.432, 9.093], [7.147, 6.96, 1.8], [7.377, 4.601, 11.323], [5.188, 2.942, 6.215]]}}, "structure_relaxed_by_dft": {"cubic_cell_side_angstrom": 11.334, "positions_angstrom": {"La": [[1.036, 5.326, 7.923], [7.173, 3.06, 2.872], [2.727, 8.053, 6.598], [7.977, 0.948, 10.544]], "N": [[3.7, 5.805, 3.936], [9.617, 1.455, 8.477], [7.5, 0.477, 1.8], [1.886, 4.125, 3.824]], "O": [[4.463, 8.301, 4.537], [6.048, 1.514, 9.596], [5.615, 10.355, 5.391], [2.747, 1.768, 2.79], [7.61, 0.505, 4.434], [8.427, 5.168, 6.262], [5.569, 9.295, 10.492], [2.807, 5.237, 6.458], [10.538, 3.616, 6.771], [7.275, 3.061, 0.423], [3.276, 10.522, 3.852], [1.45, 7.7, 8.729], [8.32, 2.447, 6.371], [5.754, 7.153, 2.597], [4.715, 0.84, 1.137], [1.999, 4.968, 9.919], [8.904, 4.911, 10.927], [1.168, 1.752, 10.883], [4.957, 3.141, 7.783], [10.582, 3.959, 9.278], [5.372, 1.202, 3.361], [10.134, 0.55, 5.941], [4.909, 3.425, 2.255], [5.565, 10.008, 2.721], [7.257, 7.631, 9.321], [7.229, 7.904, 0.534], [1.729, 8.563, 4.347], [1.054, 6.507, 3.09], [7.69, 11.333, 6.954], [0.45, 2.42, 2.007], [10.337, 8.932, 1.558], [3.025, 8.491, 10.755], [3.373, 2.245, 9.624], [0.097, 4.626, 0.39], [6.279, 5.865, 7.592], [8.611, 9.719, 3.346], [10.471, 8.012, 4.062], [0.725, 6.836, 5.874], [4.708, 7.107, 9.231], [0.593, 9.428, 10.803], [2.489, 10.26, 6.586], [10.915, 0.096, 0.817], [8.112, 10.007, 10.413], [0.595, 1.949, 4.534], [0.549, 10.772, 4.282], [0.989, 2.432, 8.31], [7.138, 5.371, 1.431], [6.408, 5.225, 10.175], [4.276, 0.605, 7.844], [3.845, 3.144, 5.316], [5.78, 1.522, 5.926], [9.854, 0.738, 3.296], [10.039, 2.465, 0.08], [8.488, 7.219, 2.657], [9.076, 3.671, 4.206], [0.977, 6.97, 11.271], [2.493, 5.267, 1.29], [2.017, 0.078, 8.985], [3.844, 9.429, 8.478], [1.426, 9.9, 1.996], [6.197, 4.052, 5.591], [6.244, 6.489, 5.056]], "Si": [[9.139, 3.738, 5.796], [0.026, 1.647, 0.672], [5.044, 6.853, 4.005], [0.571, 7.377, 4.373], [7.14, 8.779, 10.503], [3.121, 10.829, 7.932], [1.765, 10.009, 3.586], [10.914, 0.69, 4.544], [1.484, 8.155, 10.297], [4.28, 1.972, 2.33], [6.655, 0.225, 5.706], [6.835, 5.442, 6.151], [2.309, 5.486, 2.878], [9.496, 8.465, 2.866], [8.423, 11.305, 3.128], [10.683, 2.692, 8.194], [10.229, 4.021, 10.871], [1.428, 2.588, 3.299], [4.306, 8.594, 9.802], [4.736, 1.869, 8.802], [1.476, 5.428, 0.016], [1.892, 1.634, 9.453], [4.736, 9.865, 4.116], [0.159, 9.899, 0.952], [5.868, 0.167, 2.117], [3.077, 4.543, 5.02], [8.959, 1.054, 6.983], [6.194, 6.422, 9.095], [7.147, 6.96, 1.804], [7.354, 4.591, 11.331], [5.176, 2.943, 6.209]]}}, "run_times": ["melt and quench on the learned potential PET-MAD-S 1.6 (with VASP's single points, to correct its pressure), 6 runs (101 atoms): 3,237 to 3,638 s each on 4 vCPUs (Intel Xeon).", "r²SCAN+rVV10 relaxation in VASP, 6 runs (101 atoms): 338 to 3,074 s each on 16 vCPUs (AMD EPYC, Intel Xeon).", "r²SCAN response to a field in VASP, 4 runs (101 atoms): 964 to 1,842 s each on 16 vCPUs (AMD EPYC, Intel Xeon).", "r²SCAN response to a field in VASP (again, by damped steps, as the Born charges had missed their sum rule) (101 atoms): 2,418 s on 16 vCPUs (AMD EPYC).", "r²SCAN+rVV10 force constants in VASP, 4 runs (101 atoms): 484 to 1,124 s each on 16 vCPUs (AMD EPYC).", "r²SCAN+rVV10 elastic constants in VASP, 6 runs (101 atoms): 794 to 1,490 s each on 16 vCPUs (AMD EPYC, Intel Xeon).", "HSE06 levels in VASP, 4 runs (101 atoms): 218 to 329 s each on 16 vCPUs (AMD EPYC).", "r²SCAN optical spectrum in VASP, 4 runs (101 atoms): 666 to 791 s each on 16 vCPUs (AMD EPYC, Intel Xeon)."]}